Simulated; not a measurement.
{"material": "Al₃Sc(111) on CaO(001) (rock salt structure)", "family": "metal films on oxides and halides", "design": {"metal": "Al3Sc(111)", "substrate": "CaO(001)"}, "interface": "Al₃Sc(111) on CaO(001) (rock salt structure)", "metal_structure": "L1₂", "model": "A clean film on a clean face, at 0 K. It is strained to a common cell with at least six of its atoms to a layer, and never to a smaller one or a multiple of that, even where the two lattices match, so it usually meets the face at many different sites. The work of adhesion is the work to part them, or twice the metal's surface energy if that is less. The contact angle follows from it by the Young–Dupré equation.", "method": "r²SCAN+rVV10 with PAW at 450 eV, in the DFT code. The learned potential PET-MAD searched for the face's reconstruction and the film's placing, and DFT relaxed the lowest that it found, with the ceramic's lower half held and the film's outer layers rigid. There is no dipole correction. Each material's crystal and surface energy, and an insulator's band edges, were calculated once beforehand, and aren't among this design's timed runs.", "check_against_measurements": {"summary": "The work of adhesion was compared with published wetting, mostly read at second hand (Harding 1970, Ogino 1973, Li 1992, Gladkikh 2015, and others). Nearly all is of liquid drops, whose works were divided by 0.78, the median ratio of the liquids' measured tensions to the calculated surface energies. On 46 pairs, changes were 0.73 J/m² off, against 0.84 for predicting none, but changes of substrate alone were no better than predicting none, and Fe, Co and Ni on silica came out about 1 J/m² too low. So the least change is supported only for a change of metal. A single contact angle, fitted to all pairs, does better, at 0.60. Pairs that reacted in the laboratory were left out, though some are allowed here, such as Ti on MgO. The angle was not scored, and the height and the barrier are unchecked. Three pairs that were found later, on Y₂O₃ and BaTiO₃, were missed by 0.4 to 0.6 J/m², and leave those figures nearly as they are. Only 16 of the listed crystals were compared, so the rest are unchecked, as are films of Sb, Bi and compounds.", "properties": {"work of adhesion": {"bar": "missed, with an error in a change of 0.73 J/m² where at most 0.45 was allowed, and 73% of signs right where 80% were needed", "least_change_taken_as_resolved": "0.8 J/m²"}}, "failed": {"a work of adhesion's change between two substrates": "an error in a change of 0.68 J/m², against a bar of 0.45 and 0.60 for predicting no change"}}, "warnings": ["The film is perfectly ordered, and none of its elements is let gather at a face. Its contact angle is only formal."], "caution": "Some of these results are doubtful; see the notes after them.", "work_of_adhesion_J_per_m2": 0.86, "work_to_part_J_per_m2": 0.86, "work_to_part_before_sides_relax_J_per_m2": 1.64, "work_to_part_by_PET_MAD_J_per_m2": 0.61, "given_back_as_sides_relax_J_per_m2": {"film": 0.5, "ceramic": 0.28}, "contact_angle_degrees": 115, "metal_surface_energy_J_per_m2": 1.5, "ceramic_surface_energy_mean_of_both_faces_J_per_m2": 0.93, "first_layer_above_highest_ceramic_atom_angstrom": 2.5, "first_layer_to_nearest_ceramic_atom": {"Al–Ca": {"least_angstrom": 3.05, "mean_angstrom": 3.2, "film_atoms": 15, "film_atoms_near_the_least": 14, "near_means_within_angstrom": 0.35}, "Al–O": {"least_angstrom": 1.88, "mean_angstrom": 3.16, "film_atoms": 15, "film_atoms_near_the_least": 4, "near_means_within_angstrom": 0.35}, "Sc–Ca": {"least_angstrom": 3.17, "mean_angstrom": 3.35, "film_atoms": 5, "film_atoms_near_the_least": 5, "near_means_within_angstrom": 0.35}, "Sc–O": {"least_angstrom": 2.13, "mean_angstrom": 3.17, "film_atoms": 5, "film_atoms_near_the_least": 2, "near_means_within_angstrom": 0.35}}, "in_the_top_angstrom_of_a_cell_of_the_bare_face": "1 Ca and 1 O", "area_angstrom2": 137.1, "film_principal_strains": [-0.0058, -0.0433], "angle_as_laid_between_film_shortest_in_plane_bond_and_face_shortest_repeat_degrees": 14.0, "k_mesh": [3, 2, 1], "electron_barrier_with_HSE06_edges_eV": 1.84, "ceramic_HSE06_gap_on_its_mesh_eV": 5.31, "barrier_range_over_the_middle_atoms_eV": 0.86, "barrier_definition": "The bulk's HSE06 conduction edge, lined up on the electrostatic potential at the slab's middle atoms, less the slab's r²SCAN+rVV10 Fermi level. The range is the span of those atoms' line-ups. That span is between single sites of a thin, relaxed slab, and isn't the mean's error. In 173 test designs the innermost atoms alone moved the mean by at most about 0.25 eV.", "bulk_HSE06_and_r2SCAN_edges_seconds_on_16_CPUs": 8, "crystals": ["Al₃Sc is indexed in Pm-3m, with a = 4.079 Å, as DFT relaxed it. It started from the Materials Project's entry mp-2121, which PET-MAD relaxed first."], "structure_relaxed_by_PET_MAD": {"cell_angstrom": [[6.76, 6.76, 0.0], [-13.519, 6.76, 0.0], [0.0, 0.0, 28.427]], "elements": ["Ca", "Ca", "Ca", "Ca", "Ca", "Ca", "Ca", "Ca", "Ca", "Ca", "Ca", "Ca", "O", "O", "O", "O", "O", "O", "O", "O", "O", "O", "O", "O", "Ca", "Ca", "Ca", "Ca", "Ca", "Ca", "Ca", "Ca", "Ca", "Ca", "Ca", "Ca", "O", "O", "O", "O", "O", "O", "O", "O", "O", "O", "O", "O", "Ca", "Ca", "Ca", "Ca", "Ca", "Ca", "Ca", "Ca", "Ca", "Ca", "Ca", "Ca", "O", "O", "O", "O", "O", "O", "O", "O", "O", "O", "O", "O", "Ca", "Ca", "Ca", "Ca", "Ca", "Ca", "Ca", "Ca", "Ca", "Ca", "Ca", "Ca", "O", "O", "O", "O", "O", "O", "O", "O", "O", "O", "O", "O", "Al", "Al", "Al", "Al", "Al", "Al", "Al", "Al", "Al", "Al", "Al", "Al", "Al", "Al", "Al", "Sc", "Sc", "Sc", "Sc", "Sc", "Al", "Al", "Al", "Al", "Al", "Al", "Al", "Al", "Al", "Al", "Al", "Al", "Al", "Al", "Al", "Sc", "Sc", "Sc", "Sc", "Sc", "Al", "Al", "Al", "Al", "Al", "Al", "Al", "Al", "Al", "Al", "Al", "Al", "Al", "Al", "Al", "Sc", "Sc", "Sc", "Sc", "Sc", "Al", "Al", "Al", "Al", "Al", "Al", "Al", "Al", "Al", "Al", "Al", "Al", "Al", "Al", "Al", "Sc", "Sc", "Sc", "Sc", "Sc"], "positions_angstrom": [[-8.45, 8.449, 5.5], [-5.07, 5.069, 5.5], [-5.07, 8.449, 5.5], [-5.07, 11.829, 5.5], [-1.69, 5.069, 5.5], [-1.69, 8.449, 5.5], [-8.45, 5.069, 5.5], [-11.829, 8.449, 5.5], [1.69, 5.069, 5.5], [1.69, 8.449, 5.5], [-8.45, 11.829, 5.5], [-1.69, 1.689, 5.5], [-10.139, 10.139, 5.522], [-6.76, 6.759, 5.522], [-6.76, 10.139, 5.522], [-6.76, 13.518, 5.522], [-3.38, 6.759, 5.522], [-3.38, 10.139, 5.522], [-10.139, 6.759, 5.522], [0.0, 3.379, 5.522], [-0.0, 6.759, 5.522], [-0.0, 10.139, 5.522], [3.38, 6.759, 5.522], [-3.38, 3.379, 5.522], [-10.139, 6.76, 7.859], [-6.76, 3.38, 7.859], [-6.76, 6.76, 7.859], [-6.76, 10.139, 7.859], [-3.38, 3.38, 7.859], [-3.38, 6.76, 7.859], [-3.38, 10.139, 7.859], [0.0, 0.0, 7.859], [-0.0, 3.38, 7.859], [-0.0, 6.76, 7.859], [3.38, 3.38, 7.859], [3.38, 6.76, 7.859], [-8.45, 8.45, 7.859], [-5.07, 5.07, 7.859], [-5.07, 8.45, 7.859], [-5.07, 11.829, 7.859], [-1.69, 5.07, 7.859], [-1.69, 8.45, 7.859], [-8.45, 5.07, 7.859], [1.69, 1.69, 7.859], [1.69, 5.07, 7.859], [1.69, 8.45, 7.859], [5.07, 5.07, 7.859], [-1.69, 1.69, 7.859], [-8.439, 8.455, 10.227], [-5.062, 5.073, 10.243], [-5.064, 8.442, 10.265], [-5.075, 11.823, 10.27], [-1.675, 5.064, 10.239], [-1.686, 8.446, 10.247], [-8.456, 5.079, 10.241], [1.697, 1.698, 10.234], [1.703, 5.075, 10.26], [1.693, 8.446, 10.259], [5.058, 5.068, 10.235], [-1.706, 1.692, 10.237], [3.393, 3.384, 10.306], [-6.728, 6.729, 10.292], [-6.767, 10.189, 10.313], [0.009, -0.024, 10.325], [-3.364, 6.756, 10.294], [-3.372, 10.132, 10.322], [-10.19, 6.769, 10.293], [0.031, 3.348, 10.294], [0.001, 6.818, 10.323], [-6.742, 3.361, 10.33], [3.382, 6.762, 10.332], [-3.433, 3.381, 10.312], [-10.026, 6.788, 12.649], [-6.83, 3.47, 12.673], [-6.795, 6.806, 12.735], [-6.766, 10.011, 12.719], [-3.25, 3.361, 12.733], [-3.35, 6.741, 12.668], [-3.4, 10.147, 12.753], [-13.628, 6.826, 12.676], [-0.013, 3.405, 12.678], [0.025, 6.633, 12.761], [-10.12, 10.161, 12.753], [3.352, 6.774, 12.833], [-8.442, 8.458, 12.474], [-5.044, 5.05, 12.918], [-5.019, 8.409, 12.565], [-5.136, 11.849, 12.82], [-1.673, 5.061, 12.502], [-1.655, 8.441, 12.934], [-8.478, 5.09, 12.512], [-11.806, 8.417, 12.954], [1.72, 5.066, 12.513], [1.601, 8.556, 13.089], [-8.414, 11.806, 13.09], [-1.7, 1.681, 12.476], [-1.622, 8.394, 14.847], [3.939, 9.662, 15.84], [-5.208, 12.022, 14.694], [-0.115, 13.637, 15.876], [-4.22, 17.706, 15.788], [7.234, 13.046, 15.873], [-7.641, 14.483, 15.711], [-3.476, 10.316, 15.864], [1.793, 11.806, 14.821], [-2.207, 15.689, 15.696], [4.524, 12.432, 15.65], [3.261, 6.891, 15.901], [0.516, 16.498, 15.839], [-0.695, 10.919, 15.75], [-4.964, 15.035, 14.852], [1.336, 8.854, 15.202], [6.609, 10.361, 16.02], [-2.82, 12.99, 15.94], [2.519, 14.425, 15.851], [-8.251, 11.721, 15.251], [0.788, 10.495, 18.046], [6.159, 11.932, 18.222], [-3.284, 14.613, 18.177], [-4.649, 9.196, 18.173], [-8.663, 13.195, 18.076], [2.764, 8.519, 18.085], [-5.28, 16.603, 18.212], [-1.232, 12.531, 18.196], [4.17, 13.918, 18.121], [-6.699, 11.227, 18.105], [0.092, 7.863, 18.1], [5.476, 9.143, 18.19], [-3.993, 11.885, 18.2], [1.452, 13.206, 18.174], [-2.596, 17.293, 18.08], [3.49, 11.229, 18.219], [2.102, 5.786, 18.249], [-0.58, 15.244, 18.215], [-1.946, 9.86, 18.225], [-5.962, 13.93, 18.134], [1.667, 7.367, 20.571], [-6.444, 15.478, 20.571], [-2.388, 11.423, 20.571], [3.019, 12.775, 20.571], [-1.036, 16.83, 20.571], [-0.361, 9.395, 20.571], [5.047, 10.747, 20.571], [-4.416, 13.451, 20.571], [0.991, 14.802, 20.571], [-9.824, 12.099, 20.571], [2.343, 10.071, 20.571], [7.751, 11.423, 20.571], [-1.712, 14.126, 20.571], [-3.064, 8.719, 20.571], [-7.12, 12.775, 20.571], [5.723, 13.451, 20.571], [4.371, 8.043, 20.571], [-5.092, 10.747, 20.571], [0.315, 12.099, 20.571], [-3.74, 16.154, 20.571], [-1.487, 8.268, 22.927], [3.92, 9.62, 22.927], [-5.543, 12.324, 22.927], [-0.135, 13.676, 22.927], [-4.191, 17.732, 22.927], [7.3, 13.0, 22.927], [-7.571, 14.352, 22.927], [-3.515, 10.296, 22.927], [1.893, 11.648, 22.927], [-2.163, 15.704, 22.927], [4.596, 12.324, 22.927], [3.244, 6.916, 22.927], [0.541, 16.38, 22.927], [-0.811, 10.972, 22.927], [-4.867, 15.028, 22.927], [1.217, 8.944, 22.927], [6.624, 10.296, 22.927], [-2.839, 13.0, 22.927], [2.569, 14.352, 22.927], [-8.247, 11.648, 22.927]]}, "structure_relaxed_by_DFT": {"cell_angstrom": [[6.76, 6.76, 0.0], [-13.519, 6.76, 0.0], [0.0, 0.0, 28.427]], "elements": ["Ca", "Ca", "Ca", "Ca", "Ca", "Ca", "Ca", "Ca", "Ca", "Ca", "Ca", "Ca", "O", "O", "O", "O", "O", "O", "O", "O", "O", "O", "O", "O", "Ca", "Ca", "Ca", "Ca", "Ca", "Ca", "Ca", "Ca", "Ca", "Ca", "Ca", "Ca", "O", "O", "O", "O", "O", "O", "O", "O", "O", "O", "O", "O", "Ca", "Ca", "Ca", "Ca", "Ca", "Ca", "Ca", "Ca", "Ca", "Ca", "Ca", "Ca", "O", "O", "O", "O", "O", "O", "O", "O", "O", "O", "O", "O", "Ca", "Ca", "Ca", "Ca", "Ca", "Ca", "Ca", "Ca", "Ca", "Ca", "Ca", "Ca", "O", "O", "O", "O", "O", "O", "O", "O", "O", "O", "O", "O", "Al", "Al", "Al", "Al", "Al", "Al", "Al", "Al", "Al", "Al", "Al", "Al", "Al", "Al", "Al", "Sc", "Sc", "Sc", "Sc", "Sc", "Al", "Al", "Al", "Al", "Al", "Al", "Al", "Al", "Al", "Al", "Al", "Al", "Al", "Al", "Al", "Sc", "Sc", "Sc", "Sc", "Sc", "Al", "Al", "Al", "Al", "Al", "Al", "Al", "Al", "Al", "Al", "Al", "Al", "Al", "Al", "Al", "Sc", "Sc", "Sc", "Sc", "Sc", "Al", "Al", "Al", "Al", "Al", "Al", "Al", "Al", "Al", "Al", "Al", "Al", "Al", "Al", "Al", "Sc", "Sc", "Sc", "Sc", "Sc"], "positions_angstrom": [[-8.45, 8.449, 5.5], [-5.07, 5.069, 5.5], [-5.07, 8.449, 5.5], [-5.07, 11.829, 5.5], [-1.69, 5.069, 5.5], [-1.69, 8.449, 5.5], [-8.45, 5.069, 5.5], [-11.829, 8.449, 5.5], [1.69, 5.069, 5.5], [1.69, 8.449, 5.5], [-8.45, 11.829, 5.5], [-1.69, 1.689, 5.5], [-10.139, 10.139, 5.522], [-6.76, 6.759, 5.522], [-6.76, 10.139, 5.522], [-6.76, 13.518, 5.522], [-3.38, 6.759, 5.522], [-3.38, 10.139, 5.522], [-10.139, 6.759, 5.522], [0.0, 3.379, 5.522], [0.0, 6.759, 5.522], [0.0, 10.139, 5.522], [3.38, 6.759, 5.522], [-3.38, 3.379, 5.522], [-10.139, 6.76, 7.859], [-6.76, 3.38, 7.859], [-6.76, 6.76, 7.859], [-6.76, 10.139, 7.859], [-3.38, 3.38, 7.859], [-3.38, 6.76, 7.859], [-3.38, 10.139, 7.859], [0.0, 0.0, 7.859], [0.0, 3.38, 7.859], [0.0, 6.76, 7.859], [3.38, 3.38, 7.859], [3.38, 6.76, 7.859], [-8.45, 8.45, 7.859], [-5.07, 5.07, 7.859], [-5.07, 8.45, 7.859], [-5.07, 11.829, 7.859], [-1.69, 5.07, 7.859], [-1.69, 8.45, 7.859], [-8.45, 5.07, 7.859], [1.69, 1.69, 7.859], [1.69, 5.07, 7.859], [1.69, 8.45, 7.859], [5.07, 5.07, 7.859], [-1.69, 1.69, 7.859], [-8.447, 8.453, 10.215], [-5.065, 5.076, 10.251], [-5.068, 8.444, 10.237], [-5.075, 11.828, 10.277], [-1.679, 5.064, 10.227], [-1.691, 8.444, 10.255], [-8.459, 5.081, 10.222], [1.694, 1.699, 10.255], [1.697, 5.07, 10.239], [1.69, 8.447, 10.265], [5.057, 5.068, 10.242], [-1.703, 1.695, 10.225], [3.39, 3.384, 10.283], [-6.735, 6.736, 10.253], [-6.77, 10.186, 10.282], [0.005, -0.021, 10.306], [-3.368, 6.754, 10.266], [-3.378, 10.134, 10.288], [-10.187, 6.769, 10.276], [0.026, 3.352, 10.266], [0.001, 6.809, 10.291], [-6.744, 3.361, 10.296], [3.381, 6.759, 10.298], [-3.428, 3.379, 10.283], [-10.01, 6.779, 12.648], [-6.841, 3.472, 12.632], [-6.793, 6.818, 12.682], [-6.768, 10.006, 12.67], [-3.254, 3.36, 12.683], [-3.369, 6.75, 12.641], [-3.406, 10.138, 12.698], [-13.633, 6.833, 12.648], [-0.022, 3.424, 12.683], [0.022, 6.632, 12.7], [-10.129, 10.166, 12.708], [3.342, 6.771, 12.776], [-8.444, 8.457, 12.439], [-5.057, 5.07, 12.848], [-5.035, 8.418, 12.494], [-5.124, 11.838, 12.781], [-1.684, 5.064, 12.466], [-1.679, 8.439, 12.847], [-8.472, 5.082, 12.46], [-11.814, 8.419, 12.893], [1.712, 5.069, 12.465], [1.608, 8.54, 12.997], [-8.414, 11.805, 13.03], [-1.707, 1.68, 12.446], [-1.615, 8.384, 14.777], [3.94, 9.663, 15.812], [-5.22, 11.992, 14.655], [-0.122, 13.624, 15.844], [-4.212, 17.706, 15.756], [7.234, 13.036, 15.834], [-7.638, 14.477, 15.708], [-3.474, 10.289, 15.842], [1.776, 11.784, 14.767], [-2.193, 15.681, 15.663], [4.558, 12.405, 15.632], [3.276, 6.894, 15.863], [0.532, 16.439, 15.791], [-0.72, 10.908, 15.712], [-4.966, 15.06, 14.803], [1.342, 8.84, 15.092], [6.629, 10.348, 16.038], [-2.86, 12.993, 15.966], [2.551, 14.377, 15.872], [-8.241, 11.707, 15.183], [0.779, 10.512, 18.038], [6.167, 11.937, 18.242], [-3.283, 14.625, 18.192], [-4.64, 9.2, 18.178], [-8.662, 13.207, 18.076], [2.782, 8.523, 18.076], [-5.263, 16.604, 18.23], [-1.22, 12.534, 18.207], [4.188, 13.91, 18.14], [-6.671, 11.219, 18.081], [0.101, 7.86, 18.11], [5.477, 9.142, 18.202], [-3.981, 11.873, 18.22], [1.443, 13.204, 18.188], [-2.596, 17.289, 18.093], [3.493, 11.228, 18.224], [2.111, 5.789, 18.244], [-0.572, 15.246, 18.212], [-1.938, 9.863, 18.228], [-5.957, 13.924, 18.154], [1.668, 7.369, 20.581], [-6.443, 15.48, 20.581], [-2.388, 11.424, 20.581], [3.02, 12.776, 20.581], [-1.036, 16.832, 20.581], [-0.36, 9.396, 20.581], [5.048, 10.748, 20.581], [-4.415, 13.452, 20.581], [0.992, 14.804, 20.581], [-9.823, 12.1, 20.581], [2.344, 10.072, 20.581], [7.752, 11.424, 20.581], [-1.712, 14.128, 20.581], [-3.064, 8.72, 20.581], [-7.119, 12.776, 20.581], [5.724, 13.452, 20.581], [4.372, 8.044, 20.581], [-5.091, 10.748, 20.581], [0.316, 12.1, 20.581], [-3.74, 16.156, 20.581], [-1.486, 8.27, 22.936], [3.921, 9.622, 22.936], [-5.542, 12.326, 22.936], [-0.134, 13.678, 22.936], [-4.19, 17.733, 22.936], [7.301, 13.002, 22.936], [-7.57, 14.354, 22.936], [-3.514, 10.298, 22.936], [1.894, 11.65, 22.936], [-2.162, 15.705, 22.936], [4.597, 12.326, 22.936], [3.245, 6.918, 22.936], [0.542, 16.381, 22.936], [-0.81, 10.974, 22.936], [-4.866, 15.029, 22.936], [1.218, 8.946, 22.936], [6.625, 10.298, 22.936], [-2.838, 13.002, 22.936], [2.57, 14.353, 22.936], [-8.246, 11.65, 22.936]]}, "notes_on_the_results": {"warnings": ["The first layer has been pulled out of shape. For 2 of its 15 Al, the nearest atom of the film's other layers is 3.71 to 3.78 Å away, against 2.84 Å as it was laid. Parting the film just behind that layer wasn't calculated.", "The ceramic's top, from which the height is taken, is at its highest O, and 0.41 Å above the bare face's. Of the atoms in its outer 1 Å, 6 of 12 O have risen by 0.18 to 0.43 Å, 1 of 12 Ca has risen by 0.16 Å and 6 of 12 O have sunk by 0.10 to 0.16 Å. The rest have kept their heights within 0.1 Å."]}, "run_times": ["search of a film's placings with PET-MAD (176 atoms): 221 s on 16 vCPUs (AMD EPYC).", "r²SCAN+rVV10 relaxation of a slab, 5 runs (80 to 176 atoms): 85 to 527 s each on 16 vCPUs (AMD EPYC).", "r²SCAN+rVV10 levels of a slab (176 atoms): 127 s on 16 vCPUs (AMD EPYC)."]}